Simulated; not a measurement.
{"formula": "Cs2CaF4", "space_group": "I4/mmm", "property": "vacancy", "of": {"defect": "Cs vacancy", "charge": 0}, "method": {"name": "r²SCAN supercell, relaxed in a fixed cell", "program": "dft", "known_error": "In 25 pure metals the vacancy's energy was 0.3 eV from the measured one on average and up to 1.1 eV off, and five vacancies other than O's in compounds with a gap were 0.2 to 1.1 eV too low; no alloy or metallic compound was checked, and of magnetic compounds only two oxides, whose O vacancies were 0.3 and 0.9 eV too high."}, "notes": ["It is in a supercell of 63 atoms that repeats every 12.1 Å.", "In the compound the chemical potential of Cs is at most its element's, and wherever it is lower, the vacancy costs less by as much.", "Only the neutral defect was calculated, though in a crystal with a gap a charged one may cost less.", "The remaining notes are on the crystal's structure and ground state.", "The gap of a halide in r²SCAN is typically 25 to 35% too narrow, by our tests."], "caution": "Some of these results are doubtful; see the notes after them.", "structure": {"cell": {"a": 4.491, "c": 14.869}, "sites": [["Cs", "4e", 0, 0, 0.3508], ["Ca", "2a", 0, 0, 0], ["F", "4c", 0, 0.5, 0], ["F", "4e", 0, 0, 0.1513]], "relaxed_in": "r²SCAN", "starting_structure": "a calculated one from the Materials Project"}, "values": {"formation_energy_with_its_atom_put_in_its_element_eV": 6.63, "the_same_with_no_atom_moved_eV": 7.07, "element_as": "bcc Cs (space group Im-3m)", "change_of_net_moment_muB": 1.0}, "ground_state": {"method": "r²SCAN", "program": "dft", "energy_above_hull_meV_per_atom": 0, "magnetic_order": "none"}, "notes_on_the_results": {"notes": ["Relaxing moves the nearest atoms: 9 F by 0.09 to 0.25 Å outwards.", "The crystal's gap in r²SCAN is 7.04 eV, and the vacancy leaves 1.0 holes in the valence band or near it. Electrons or holes crowd the band of so small a cell, and an estimate of that, 0.08 eV, has been taken off the energy.", "Many real oxides, nitrides and halides trap a hole on one or two anions beside a cation's vacancy, and a functional without exact exchange tends to spread it. So such a vacancy's empty levels may lie much deeper in the gap, and nothing here shows that it is a shallow acceptor.", "A learned potential (PET-OMat) gave DFT its first guess, and found no other low minimum by pushing the atoms around this vacancy."]}, "run_times": {"this_property": ["The learned potential PET-OMat, relaxations of a supercell with a vacancy (62 atoms, 1 defect position): 48 s on 16 vCPUs (AMD EPYC).", "r²SCAN relaxation in a fixed cell, 3 runs (4 k-points): from 19 s (63 atoms, 4 steps) to 23 s (62 atoms, spin-polarised, 3 steps) on 16 vCPUs, summing to 63 s.", "r²SCAN single point, 5 runs: from 6 s (7 atoms, 36 k-points) to 2.2 min (62 atoms, 4 k-points, spin-polarised) on 4 vCPUs (Intel Xeon), summing to 6.5 min.", "r²SCAN single point (62 atoms, 16 k-points, spin-polarised): 29 s on 16 vCPUs (AMD EPYC).", "Together these used 63 vCPU-minutes.", "Its runs, timed or not, include those on the perfect crystal, but not any shared ones behind its element's energy."]}}